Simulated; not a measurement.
{"formula": "GaAl3As4", "space_group": "P-43m", "property": "vacancy", "of": {"defect": "Ga vacancy", "charge": 0}, "method": {"name": "r²SCAN supercell, relaxed in a fixed cell", "program": "dft", "known_error": "In 25 pure metals the vacancy's energy was 0.3 eV from the measured one on average and up to 1.1 eV off, and five vacancies other than O's in compounds with a gap were 0.2 to 1.1 eV too low; no alloy or metallic compound was checked, and of magnetic compounds only two oxides, whose O vacancies were 0.3 and 0.9 eV too high."}, "notes": ["It is in a supercell of 64 atoms that repeats every 11.4 Å.", "In the compound the chemical potential of Ga is at most its element's, and wherever it is lower, the vacancy costs less by as much.", "Only the neutral defect was calculated, though in a crystal with a gap a charged one may cost less.", "The remaining notes are on the crystal's structure and ground state.", "The gap in r²SCAN is typically 20 to 30% too narrow, by our tests."], "caution": "Some of these results are doubtful; see the notes after them.", "structure": {"cell": {"a": 5.677}, "sites": [["Ga", "1a", 0, 0, 0], ["Al", "3c", 0, 0.5, 0.5], ["As", "4e", 0.2504, 0.2504, 0.2504]], "relaxed_in": "r²SCAN", "starting_structure": "an ordered model of a disordered alloy, made by putting other elements into a structure from the Materials Project or the Crystallography Open Database and relaxing it with the learned potential PET-OMat"}, "values": {"formation_energy_with_its_atom_put_in_its_element_eV": 4.25, "the_same_with_no_atom_moved_eV": 4.34, "element_as": "α-Ga (space group Cmce)", "change_of_net_moment_muB": null}, "ground_state": {"method": "r²SCAN", "program": "dft", "energy_above_hull_meV_per_atom": 3, "magnetic_order": "none"}, "notes_on_the_results": {"notes": ["The energy with no atom moved is rough, since it adds the gain by relaxing as found on the relaxation's coarser k-points.", "Relaxing moves the nearest atoms: 4 As by 0.12 Å inwards.", "It has a moment of 2.60 μB. This cell's electrons don't divide between the spins in whole numbers, as a lone defect's would, so its moment is unsure. The crystal's gap in r²SCAN is 1.52 eV, and the vacancy leaves 3.0 empty states in it, about 0.3 eV above the valence band (from −0.5 to 0.5 eV in this cell).", "The final run's finer k-points raised the vacancy's energy by 0.18 eV, which is included. A learned potential (PET-OMat) gave DFT its first guess, and found no other low minimum by pushing the atoms around this vacancy. A further starting structure for DFT had a new bond between two of the vacancy's anions. That gave no clearly lower form."]}, "run_times": {"this_property": ["The learned potential PET-OMat, relaxations of a supercell with a vacancy (63 atoms, 1 defect position): 25 s on 16 vCPUs (AMD EPYC).", "r²SCAN relaxation in a fixed cell, 5 runs (4 k-points): from 16 s (64 atoms, 4 steps) to 47 s (63 atoms, 7 steps) on 16 vCPUs (AMD EPYC), summing to 2.5 min.", "r²SCAN single point, 5 runs: from 4 s (8 atoms, 32 k-points) to 69 s (63 atoms, 4 k-points, spin-polarised) on 4 vCPUs (AMD EPYC), summing to 3.4 min.", "r²SCAN single point, 5 runs (63 atoms, spin-polarised): from 19 s (4 k-points) to 53 s (3×3×3 k-mesh) on 16 vCPUs (AMD EPYC), summing to 3.0 min.", "Together these used 1.8 vCPU-hours.", "Its runs, timed or not, include those on the perfect crystal, but not any shared ones behind its element's energy."]}}